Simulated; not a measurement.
{"formula": "KP3O8", "space_group": "P-3", "property": "refractive index and optical absorption", "method": {"name": "r²SCAN by independent particles, moved to HSE06's gap, without excitons, local fields, phonons or spin–orbit coupling", "program": "dft", "known_error": "In our tests on 54 crystals with direct gaps over 1.2 eV, it missed the refractive index measured below the gap by 3% on average, while Abbe numbers were about a quarter too high, and absorption near the edge was often only half the measured."}, "notes": ["The onsets share the error of HSE06's gap. In our tests on 19 crystals other than halides to which it gave over 6 eV, HSE06 missed the measured gap, mostly an edge of absorption, by 0.65 eV on average, and was usually too narrow.", "The remaining notes are on the crystal's structure and ground state.", "The gap in r²SCAN is typically 20 to 30% too narrow, by our tests."], "values": {"refractive_index_at_long_wavelengths": 1.59, "electronic_permittivity": 2.52, "refractive_index_at_589_nm": 1.6, "refractive_index_at_589_nm_by_polarisation": {"across c": 1.59, "along c": 1.62}, "birefringence_at_long_wavelengths": 0.023, "birefringence_at_589_nm": 0.025, "abbe_number": 86, "onset_of_direct_absorption_at_1_per_μm_eV": 7.99, "onset_above_band_gap_eV": 0.71, "onset_of_direct_absorption_at_10_per_μm_eV": 8.28, "direct_absorption_at_589_nm_per_μm": 0, "efficiency_of_an_ideal_solar_cell_0.5_μm_thick_by_direct_absorption_percent": 0.0}, "structure": {"cell": {"a": 4.516, "c": 8.42}, "sites": [["K", "1a", 0, 0, 0], ["P", "1b", 0, 0, 0.5], ["P", "2d", "1/3", "2/3", 0.3144], ["O", "2d", "1/3", "2/3", 0.139], ["O", "6g", 0.0425, 0.3214, 0.3818]], "relaxed_in": "r²SCAN", "starting_structure": "a calculated one from the Alexandria database"}, "ground_state": {"method": "r²SCAN", "program": "dft", "energy_above_hull_meV_per_atom": 11, "magnetic_order": "none"}, "notes_on_the_results": {"notes": ["Every transition is moved up by 1.23 eV, which makes the least direct gap 7.42 eV, as in HSE06. The band gap in HSE06 is 7.28 eV, and without phonons nothing is absorbed between the two.", "The transition across r²SCAN's least direct gap, at Γ, is forbidden or nearly so: its Kane energy 2|p|²/m is under 0.01 eV. The first transition at that point whose mean Kane energy is 1 eV or more lies 1.35 eV higher.", "Direct absorption that is under 1 per μm, but can still matter in a thick piece, begins at the least direct gap of 7.42 eV.", "Some polarisation reaches 1 per μm at 7.91 eV, and at 8.18 eV all of them do, a spread of 0.26 eV. By axis, it is first reached at 8.18 eV across c and 7.91 eV along c.", "Up to 14 eV, the mean ε₂, smoothed by 0.1 eV, has peaks of 1.2 at 8.4 eV, 1.3 at 9.3 eV, 2.7 at 10.9 eV and 3.4 at 13.0 eV."]}, "run_times": {"this_property": ["HSE06 single point with band energies (12 atoms, 48 k-points, bands at 3 k-points): 11 s on 16 vCPUs (AMD EPYC).", "r²SCAN single point with independent-particle optics (12 atoms, 150 k-points, 75-point k-mesh for the optics, 72 bands, k·p interpolation between the k-points): 26 s on 4 vCPUs (Intel Xeon).", "r²SCAN single point with independent-particle optics (12 atoms, 150 k-points, 1 k-point for the optics, 24 empty bands): 14 s on 4 vCPUs (Intel Xeon).", "Together these used 5.6 vCPU-minutes."]}}